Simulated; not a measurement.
{"formula": "Ca3Co4Si4", "space_group": "I-43m", "property": "relaxed structure and formation energy", "method": {"name": "r²SCAN", "program": "dft", "known_error": "On alloys and other crystals with few anions or none in our tests, it missed measured formation enthalpies by 0.05 eV per atom and volumes by 1.5% on average. Its competing phases and elements may have used any of our builds. Put on one zero, their energies agreed within 0.13 meV per atom in nine of ten, but about one magnetic run in fifty ended in another state."}, "notes": ["A learned potential took the relaxation's first steps, and DFT finished it. No distortion of lower symmetry was looked for, except any that an order of spins or orbitals brings, so the crystal may be unstable against one.", "The hull is built from a list of measured and predicted phases of these elements, in the same method. Most of those were relaxed by a learned potential and then loosely by DFT, which in a few left the potential's cell as it was.", "In our tests the cohesive energies of 22 transition metals missed by 0.4 eV per atom on average, and a compound carries its elements' errors in proportion.", "The states at the Fermi level are averaged over about 0.1 eV.", "The formation energy is relative to fcc Ca, ferromagnetic fcc Co (lower in r²SCAN than its usual form) and diamond Si.", "Our list of phases has no other structure of this formula, so none was compared.", "r²SCAN puts the magnetic metals Cr, Fe and Co too low in energy beside many of their compounds, so one that has been made can seem unstable, most of all where that element is among its competing phases. In our tests, the formation energies of CoSb, Co₂P, Zr₂Co, HfCo₂, FeGe, FeSi and Cr₃Si lay about 0.1 to 0.2 eV per atom above measured ones, but those of Pt's alloys with Cr or Fe (CrPt₃, FePt, FePt₃ and Fe₃Pt) lay about as far below."], "values": {"formation_energy_eV_per_atom": -0.506, "energy_above_hull_meV_per_atom": 8, "cohesive_energy_eV_per_atom": 4.49, "band_gap_eV": 0.0, "states_at_fermi_level_per_eV_per_atom": 0.64, "unenhanced_sommerfeld_coefficient_mJ_per_K2_per_mol_of_atoms": 1.52, "density_g_per_cm3": 4.37, "volume_Å3_per_atom": 16.17, "magnetic_order": "none", "dimensions_of_bonding": 3, "is_polar": false, "nearest_neighbours_Å": {"Co–Si": 2.25, "Ca–Si": 2.9}, "neighbours": {"Ca": "8 Si (4 at 2.90 and 4 at 3.40 Å), 4 Co at 2.93 Å and 4 Ca at 3.54 Å", "Co": "4 Si (1 at 2.25 and 3 at 2.32 Å), 3 Co at 2.59 Å and 3 Ca at 2.93 Å", "Si": "4 Co (1 at 2.25 and 3 at 2.32 Å) and 6 Ca (3 at 2.90 and 3 at 3.40 Å)"}, "shortest_distances_of_other_pairs_Å": {"Si–Si": 3.76}, "lowest_mixture_of_other_formulas": [{"formula": "CaCo2Si2", "space_group": "I4/mmm", "share_of_atoms": 0.758, "formation_energy_eV_per_atom": -0.547, "structure_is_from": "the Materials Project"}, {"formula": "Ca2Si", "space_group": "Pnma", "share_of_atoms": 0.182, "formation_energy_eV_per_atom": -0.544, "structure_is_from": "the Materials Project"}, {"formula": "Co", "share_of_atoms": 0.061}], "energy_above_that_mixture_meV_per_atom": 8}, "structure": {"cell": {"a": 7.085}, "sites": [["Ca", "6b", 0, 0.5, 0.5], ["Co", "8c", 0.1291, 0.1291, 0.1291], ["Si", "8c", 0.3123, 0.3123, 0.3123]], "relaxed_in": "r²SCAN", "before_relaxation": {"source": "a calculated one, made by putting other elements into a structure from the Materials Project or the Crystallography Open Database and relaxing it with the learned potential PET-OMat", "space_group": "I-43m", "cell": {"a": 7.129}, "sites": [["Ca", "6b", 0, 0.5, 0.5], ["Co", "8c", 0.1299, 0.1299, 0.1299], ["Si", "8c", 0.3121, 0.3121, 0.3121]]}}, "notes_on_the_results": {"notes": ["The relaxed crystal is itself among the listed phases, one built by analogy with a form of Ca₃Ir₄Si₄.", "No lower state came from starting with parallel or opposed spins. The first, coarse run had moments, which died in the relaxation."]}, "run_times": {"relaxation_and_ground_state": ["r²SCAN single point, 11 runs: from 5 s (11 atoms, 6×6×6 k-mesh, light settings) to 1.8 min (22 atoms, 108 k-points, spin-polarised, light settings) on 4 vCPUs, summing to 6.9 min.", "r²SCAN relaxation, 2 runs (11 atoms, 6×6×6 k-mesh, spin-polarised, 4 steps): 16 to 25 s each on 4 vCPUs.", "r²SCAN single point with band energies (11 atoms, 7×7×7 k-mesh, bands at 68 k-points): 16 s on 4 vCPUs (Intel Xeon 6975P-C).", "Together these used 31 vCPU-minutes."]}}